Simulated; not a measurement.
{"formula": "NaBa3TaO6", "space_group": "R-3c", "property": "point defect", "of": {"defect": "Ba on Na's site"}, "method": {"name": "HSE06 supercell at one k-point, with the atoms held where r²SCAN left them after a search in PBEsol, and corrected for its size, with a higher spin's energy counted from its closed shell's by a second code", "program": "VASP 6.6.1, with our DFT code for the band gap and the permittivities, our DFT code for the energy of a higher spin against its closed shell, and pydefect 0.10.1 for the correction", "known_error": "This sort of defect wasn't checked systematically, but donors' levels deeper than 0.1 eV were 0.3 eV from measured ones on average, and anion vacancies' 0.5 eV. None of those checks against measurement had a state whose energy was counted from its closed shell's by a second code, as one is here."}, "notes": ["Charges from +1 to −1 were calculated, in a supercell of 66 atoms whose images lie 10.3 Å apart. There, at one mean-value k-point, away from Γ, VASP relaxed ten defect structures with PBEsol, and then, with r²SCAN, the best at each charge that the defect held. A relaxation stops, often at its first step in the second functional, once it is predicted to gain under 4 meV more in the first or 8 meV in the second, and that gain is counted. One that runs out of steps may have up to 50 meV left. The size correction (after Kumagai and Oba) uses a static permittivity of 15 to 22 by axis.", "VASP then ran HSE06 on four of the defect's structures and on the perfect cell, with the atoms held. Those are the states that were stable in r²SCAN or might become so, and the hybrid hasn't tested any other charge. The valence-band top is the perfect cell's highest level, moved by r²SCAN's step from its k-point to the true top, and the gap of 4.9 eV is HSE06's by our DFT code. These values leave out spin–orbit coupling, which hardly changes the ground state's gap.", "The remaining notes are on the crystal's structure and ground state.", "In a wide-gap oxide of Ti, V, Nb, Ta, Mo or W, the gap in r²SCAN is typically 0 to 15% below the measured edge of absorption, by our tests."], "caution": "Some of these results are doubtful; see the notes after them.", "structure": {"cell": {"a": 10.296, "c": 11.936}, "sites": [["Na", "6a", 0, 0, 0.25], ["Ba", "18e", 0.3513, 0, 0.25], ["Ta", "6b", 0, 0, 0], ["O", "36f", 0.0202, 0.1683, 0.4021]], "relaxed_in": "r²SCAN", "starting_structure": "a calculated one from the Materials Project"}, "values": {"host_band_gap_eV": 4.92, "stable_charges": [1, 0, -1], "transition_levels": [{"charges": "+1/0", "above_valence_band_eV": 4.39, "below_conduction_band_eV": 0.53}, {"charges": "0/-1", "above_valence_band_eV": 4.61, "below_conduction_band_eV": 0.32}]}, "ground_state": {"method": "r²SCAN", "program": "our DFT code", "energy_above_hull_meV_per_atom": 0, "magnetic_order": "none"}, "notes_on_the_results": {"notes": ["As the Fermi level rises through the gap, the defect's charge goes from +1 to 0, then −1. (+1/0) lies 4.39 eV above the valence-band top and 0.53 eV below the conduction-band bottom. (0/−1) lies 4.61 eV above the valence-band top and 0.32 eV below the conduction-band bottom.", "At a charge of +1, it has 6 O at 2.57 Å, where Na had 6 O at 2.45 Å. At a charge of 0, with one unpaired electron and 58% of the atoms' spin on one Ba and two Ta, it has 6 O at 2.58 Å and 2 Ta at 3.14 Å, where Na had 6 O at 2.45 Å and 2 Ta at 2.98 Å. At a charge of −1, with two unpaired electrons and 53% of the atoms' spin on five Ba, it has 6 O at 2.58 to 2.62 Å, where Na had 6 O at 2.45 Å.", "Where a closed shell's last filled and first empty orbitals lay close in energy and were at least partly localised, our DFT code relaxed it in r²SCAN both without spin and as a triplet. For the charge of −1, where they lay 0.17 eV apart, the triplet was then relaxed in VASP too, and there it lies 0.14 eV lower than the closed shell, and so takes its place. So the spin at −1 is unsure in r²SCAN. Our DFT code then ran HSE06 on both spins, each held at its own structure in r²SCAN. The higher spin's energy is VASP's for the closed shell plus our DFT code's difference, and its atoms' spins are our DFT code's, by Hirshfeld's partition. In HSE06 the triplet at −1 is 0.22 eV lower than the closed shell, and takes its place. At the closed shell's structure instead, the triplet lies 0.06 eV lower than the closed shell. No state with opposed spins and no net moment was sought.", "With self-interaction taken out, the study in r²SCAN traps an electron 0.71 eV from the conduction-band bottom, at a charge of 0. Methods can differ by half an eV or more on such a carrier, even on one structure.", "Each charge's spin was chosen at a k-point that splits degenerate levels, and in PBEsol unless another came close there or a triplet was run as above, so a higher one may be the true one. Only the nearest neighbours are listed, so longer bonds may be left out.", "The charge 0 is stable by only 0.11 eV, which is within this method's error, so it may not be stable at all. In such a compound of Ta, HSE06's gap may be too wide as well as too narrow, and the levels' depths err with it."]}, "run_times": {"this_property": ["Our DFT code, r²SCAN single point (22 atoms, 32 k-points): 14 s on 4 vCPUs (Intel Xeon).", "Our DFT code, HSE06 single point with band energies (22 atoms, 3×3×3 k-mesh, bands at 1 k-point): 92 s on 16 vCPUs (Intel Xeon).", "Our DFT code, r²SCAN single point with band energies (22 atoms, 54 k-points, bands at 4 k-points): 16 s on 4 vCPUs (Intel Xeon).", "Our DFT code, r²SCAN DFPT Γ-point phonons, permittivity and Born charges with their ground state (22 atoms, 32 k-points, further k-points of its own for the field's response): 48 s on 16 vCPUs (AMD EPYC).", "pydefect, finite-size charge corrections, 21 runs: 1 to 4 s each on 4 vCPUs, summing to 60 s.", "Our DFT code, r²SCAN relaxation of a supercell's atoms, to compare its spins, 2 runs (66 atoms, 1 k-point): 99 s (3 steps) and 5.1 min (spin-polarised, 5 steps) on 4 vCPUs (Intel Xeon).", "Our DFT code, HSE06 single point of a supercell, to compare its spins, 3 runs (66 atoms, 1 k-point): from 7.7 min to 17 min (spin-polarised) on 4 vCPUs (Intel Xeon), summing to 38 min.", "Its runs, timed or not, include those on the perfect crystal, and the semilocal search for the defect's structures."]}}